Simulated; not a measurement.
{"formula": "Sc3Hf5P8", "space_group": "R-3m", "property": "orbital make-up of the electronic states", "method": {"name": "r²SCAN, with Löwdin's projections of the states", "program": "our DFT code", "known_error": "In our tests on 61 crystals, our DFT code and VASP agreed within 0.05 eV on a centre and 1 point on a share nine times in ten, but another choice of orbitals often changes a share by 10 to 60% of itself, and typically moves a centre by 0.1 eV, or by 0.3 for an early metal's d and 0.7 for a metal's p."}, "notes": ["Our DFT code projects the states on free atoms' orbitals, made orthogonal by Löwdin's method, and our own script averages over energy, so counts and shares are approximate.", "A shell's centre is the mean energy of the middle 80% of its filled states, over all its element's atoms, and its marks are the means around their 10% and 90% points. Its count includes its share of the bonds, so a formally empty shell has one too.", "Energies are from the Fermi level, and states are counted down to −17 eV. A shell may have gaps between its marks, so its centre is a mean and needn't be a level. Weight in a distant band can pull a mark far out, and the centre too.", "Densities of states are of both spins, and are converged to about 5%, except beside narrow peaks and in dips. Those at the Fermi level are averaged over about 0.1 eV, so beside a steep edge they take in its tail.", "The rest of the states lies in shells that aren't named, such as most elements' outer s, or in no orbital, as between the atoms. Most metals' empty p shells aren't projected on, so their neighbours' counts and shares take in part of that weight.", "The d shell of Sc is wide enough to take in part of the neighbours' states, so its weight in the filled states and at the Fermi level can be too high.", "These states are calculated without spin–orbit coupling, which would split Hf 5d."], "values": {"filled_shells": {"Sc 3d": {"electrons_per_atom": 1.9, "centre_eV": -3.38, "lower_mark_eV": null, "upper_mark_eV": -0.6}, "Hf 5d": {"electrons_per_atom": 3.0, "centre_eV": null, "lower_mark_eV": null, "upper_mark_eV": -0.7}, "P 3p": {"electrons_per_atom": 3.9, "centre_eV": -4.06, "lower_mark_eV": -5.8, "upper_mark_eV": -2.4}}, "states_at_the_fermi_level_per_eV_per_atom": 0.36, "mean_states_per_eV_per_atom_in_ranges_from_the_fermi_level": {"−1.5 to 0 eV": 0.21, "−0.3 to 0 eV": 0.33, "0 to 0.3 eV": 0.34, "0 to 1.5 eV": 0.54}, "shares_at_the_fermi_level_percent": {"Hf 5d": 56, "Sc 3d": 22, "P 3p": 15, "the rest": 8}, "states_at_the_fermi_level_per_eV_per_atom_of_its_element": {"Sc 3d": 0.42, "Hf 5d": 0.63, "P 3p": 0.11}}, "structure": {"cell": {"a": 7.421, "c": 18.223}, "sites": [["Sc", "9d", 0.5, 0, 0.5], ["Hf", "3a", 0, 0, 0], ["Hf", "3b", 0, 0, 0.5], ["Hf", "9e", 0.5, 0, 0], ["P", "6c", 0, 0, 0.2508], ["P", "18h", 0.1662, 0.8338, 0.5838]], "relaxed_in": "r²SCAN", "starting_structure": "a calculated one from the Alexandria database"}, "ground_state": {"method": "r²SCAN", "program": "our DFT code", "energy_above_hull_meV_per_atom": 20, "magnetic_order": "none"}, "notes_on_the_results": {"notes": ["Part of Hf 5d lies far down, among the s bands, which pull its lower mark down to −9.8 eV, and can pull its centre too, which comes out at −4.09 eV, so neither is given as a value.", "Part of Sc 3d lies far down, among the s bands, which pull its lower mark down to −8.4 eV, so that isn't given as a value.", "Within 1.5 eV of the Fermi level the density of states, per eV and atom and averaged over about 0.1 eV, is highest (0.81) at +1.40 eV. Within 1.5 eV of the Fermi level it is lowest (0.10) at the lower end of that range."]}, "run_times": {"this_property": ["Our DFT code, r²SCAN single point with density of states (16 atoms, 6×6×6 k-mesh, 11×11×11 k-mesh for the density of states): 38 s on 16 vCPUs (AMD EPYC)."]}}